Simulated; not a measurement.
{"formula": "MgCoCr4O8", "space_group": "F-43m", "property": "refractive index and optical absorption", "method": {"name": "r²SCAN+U by independent particles, moved to HSE06's gap, without excitons, local fields, phonons or spin–orbit coupling", "program": "dft", "known_error": "We have no test on magnets, and in our tests on 54 other crystals with direct gaps over 1.2 eV, it missed the refractive index measured below the gap by 3% on average."}, "notes": ["In a magnet one shift for all transitions is crude, and those within an ion's own shell, which colour many such crystals, are missing. Its magnetic order, with its orbitals, has less symmetry than the given structure, and so adds to any difference between polarisations. Domains, or warmth, would average that part out.", "The onsets share the error of HSE06's gap. In our tests on 44 magnetic insulators of 3d metals, HSE06 missed the measured gap, mostly an edge of absorption, by 0.7 eV on average, and was usually too wide.", "The remaining notes are on the crystal's structure and ground state.", "In our tests on oxides, the gap in r²SCAN with a U missed measured ones by 0.5 eV on average, and was about as often too wide as too narrow.", "r²SCAN+U can choose the wrong magnetic order, or give one to a crystal that really has none."], "caution": "Some of these results are doubtful; see the notes after them.", "structure": {"cell": {"a": 8.347}, "sites": [["Mg", "4a", 0, 0, 0], ["Co", "4c", 0.25, 0.25, 0.25], ["Cr", "16e", 0.6254, 0.6254, 0.6254], ["O", "16e", 0.3866, 0.3866, 0.3866], ["O", "16e", 0.864, 0.864, 0.864]], "relaxed_in": "r²SCAN+U (U = 2.3 eV on Co and 1 eV on Cr)", "starting_structure": "a calculated one, made by putting other elements into a structure from the Materials Project or the Crystallography Open Database and relaxing it with the learned potential PET-OMat"}, "values": {"refractive_index_at_long_wavelengths": 2.05, "electronic_permittivity": 4.19, "refractive_index_at_589_nm": 2.09, "abbe_number": 31, "onset_of_direct_absorption_at_1_per_μm_eV": 4.59, "onset_above_band_gap_eV": 0.19, "onset_of_direct_absorption_at_10_per_μm_eV": 4.76, "direct_absorption_at_589_nm_per_μm": 0, "efficiency_of_an_ideal_solar_cell_0.5_μm_thick_by_direct_absorption_percent": 0.0}, "ground_state": {"method": "r²SCAN+U", "program": "dft", "energy_above_hull_meV_per_atom": 1, "magnetic_order": "antiferromagnetic"}, "notes_on_the_results": {"notes": ["Every transition is moved up by 1.42 eV, which makes the least direct gap 4.47 eV, as in HSE06. The band gap in HSE06 is 4.40 eV, and without phonons nothing is absorbed between the two.", "The transition across r²SCAN+U's least direct gap is weak: its Kane energy 2|p|²/m is 0.02 eV, as a mean over polarisations. The first transition at that point whose mean Kane energy is 1 eV or more lies 2.32 eV higher.", "Some polarisation reaches 1 per μm at 4.57 eV, and at 4.66 eV all of them do, a spread of 0.09 eV.", "Up to 11 eV, the mean ε₂, smoothed by 0.1 eV, has a peak of 6.8 at 8.7 eV.", "The order of its spins splits polarisations that the given structure makes alike, so the spread of the onsets is unsure, and the birefringence may owe something to that order.", "The remaining notes are on the crystal's structure and ground state.", "In rougher runs, whose k-points may differ, another magnetic order lies only 0.5 meV per Co or Cr atom above the one that is given, and has a gap in r²SCAN+U that is about 0.3 eV narrower.", "In its magnetic order, a distortion strains the crystal by up to 0.5% and shifts atoms by up to 0.02 Å, which is averaged out in the structure that is given."]}, "run_times": {"this_property": ["HSE06 single point with band energies (28 atoms, 24 k-points, bands at 2 k-points, spin-polarised): 1.8 min on 16 vCPUs (AMD EPYC).", "r²SCAN+U single point with independent-particle optics (28 atoms, 256 k-points, 251 bands, k·p interpolation between the k-points, spin-polarised): 4.0 min on 16 vCPUs (AMD EPYC).", "r²SCAN+U single point with independent-particle optics (28 atoms, 256 k-points, 1 k-point for the optics, 91 empty bands, spin-polarised): 4.5 min on 16 vCPUs (AMD EPYC).", "Together these used 2.8 vCPU-hours."]}}